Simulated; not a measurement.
{"material": "amorphous In₁₃Ge₁₀Se₆₁Te₁₆", "nominal_atomic_percent": {"Ge": 10.0, "In": 13.0, "Se": 61.0, "Te": 16.0}, "how_its_cells_were_made": "A learned potential (a NEP) cooled 6 melts of about 100 atoms (starting temperature 1200 K) at 0.7 K/ps, under 0.3 GPa, and another, PET-MAD, annealed them. VASP, in r²SCAN+rVV10 without spin, then relaxed each glass's atoms and volume at 0 K. The melts were cooled under a load, which was chosen to bring six trial glasses near their measured densities. So fast a quench leaves more disorder than a real glass has, and the composition may really crystallise or unmix.", "cells": 6, "density": {"method": "The volume that VASP's r²SCAN+rVV10 gave after the learned potential's quench.", "known_error": "It was about 4% under the measured density in 32 chalcogenide glasses and films.", "g_per_cm3": 4.92}, "thermal_conductivity": {"method": "Calculated by the harmonic theory of Allen and Feldman, in r²SCAN+rVV10 without spin, by our plane-wave PAW DFT code. That relaxed each cell's atoms again at its volume, to 0.003 eV/Å, and found its force constants by perturbation theory, at 300 eV and Γ. They were interpolated to 4×4×4 wavevectors, with the long-ranged forces of the Born charges. Those forces are left out in cells 5 and 6, where the filled and empty levels at that k-point, which may be a defect's, lie within 0.5 eV, and the levels there are smeared by 0.05 eV. A mode's diffusivity sums its couplings to the others by the heat flux, and we gave that sum's delta function a Gaussian's standard deviation of 0.34 to 0.37 meV, which is four spacings of the lower half of the modes. The modes have Bose–Einstein statistics, and the structure is frozen at every temperature. Anharmonicity, the long free paths of sound waves, any electrons' heat and a film's interfaces are left out.", "known_error": "It usually reads low, and it failed its check on changes. For about 35 chalcogenide glasses and films at room temperature, it gave a median of about 0.75 of the measured value, and 0.6 to 1.15 for eight in ten. Most bulk selenides read about 0.7, as did Ge₂Sb₂Te₅, the best-measured film, while one laboratory's films and two Te-rich glasses mostly read high. It followed the changes among bulk Ge–Ga–Se glasses, but among like tellurides it did worse than assuming none. Other temperatures are unchecked, and many such glasses soften or crystallise below 600 K.", "numerical_tests": "In tests on about ten chalcogenide cells, another k-point moved the value at 300 K by up to 4%, and the recommended 500 eV by about 1% at most. Leaving out the Born charges' forces lowered it by 2 to 6%. VASP's force constants, with our own sum, gave 7% more in one cell. Twice the atoms moved GeSe₂'s by −1 ± 3%.", "cautions": ["Some of these results are doubtful; see the notes after them."], "at_300_k_w_per_m_k": 0.144, "its_standard_error_over_the_cells": 0.003, "by_cell_at_300_k_w_per_m_k": {"1": 0.14, "2": 0.149, "3": 0.156, "4": 0.139, "5": 0.148, "6": 0.135}, "thermal_diffusivity_at_300_k_mm2_per_s": 0.111, "by_temperature_w_per_m_k": {"100 K": 0.133, "150 K": 0.14, "200 K": 0.142, "250 K": 0.144, "300 K": 0.144, "400 K": 0.145, "500 K": 0.146, "600 K": 0.146}, "notes_on_the_results": {"cautions": ["In cell 2, some interpolated modes away from Γ are imaginary, and are left out."]}}, "minimum_thermal_conductivity": {"method": "Cahill and Pohl's formula, for comparison, with the speeds of sound from Voigt's averages of VASP's r²SCAN+rVV10 elastic constants. For those a learned potential proposed how the ions follow a strain.", "known_error": "It reads high. For about 35 chalcogenides, the value at 300 K was a median 1.3 times the measured one, and 1.1 to 2.1 for eight in ten. Such cells' Young's moduli average about 14% under the measured ones, so the speeds are probably a little low.", "longitudinal_and_transverse_speeds_km_per_s": [2.29, 1.23], "at_300_k_w_per_m_k": 0.27, "at_high_temperature_w_per_m_k": 0.27}, "thermodynamics": {"method": "Our harmonic sums over the same r²SCAN+rVV10 modes of our DFT code, at constant volume.", "known_error": "They weren't checked against measurements. They leave out anharmonicity, expansion, the glass transition and the configurational entropy.", "heat_capacity_j_per_g_k": {"100 K": 0.202, "150 K": 0.235, "200 K": 0.25, "250 K": 0.259, "300 K": 0.263, "400 K": 0.268, "500 K": 0.27, "600 K": 0.272}, "vibrational_entropy_at_300_k_j_per_k_and_mole_of_atoms": 43.5, "zero_point_energy_mev_per_atom": 24.0}, "vibrations": {"method": "Our sums over the same harmonic r²SCAN+rVV10 modes and Allen–Feldman diffusivities of our DFT code, with the cells pooled. A participation ratio is 1 where all atoms share a mode's energy equally.", "known_error": "They weren't checked against measurements. In four cells of various glasses, VASP's wavenumbers agreed within about 5 cm⁻¹ (root mean square). So small a cell describes the lowest band poorly, and overstates a localised mode's participation ratio.", "columns": ["per cent of the modes", "their mean diffusivity in mm²/s", "per cent of the conductivity at 300 K", "their mean participation ratio at Γ", "per cent of the infrared intensity at Γ, by the Born charges of cells 1, 2, 3 and 4"], "by_wavenumber_per_cm": {"0 to 20": [2.7, 0.457, 11.6, 0.34, 0.7], "20 to 40": [9.6, 0.269, 24.1, 0.44, 1.9], "40 to 60": [12.3, 0.195, 22.4, 0.45, 3.9], "60 to 80": [11.9, 0.146, 16.1, 0.44, 5.7], "80 to 100": [10.2, 0.111, 10.5, 0.4, 5.6], "100 to 120": [7.6, 0.079, 5.5, 0.3, 7.1], "120 to 140": [5.2, 0.044, 2.1, 0.2, 6.3], "140 to 160": [4.2, 0.026, 1.0, 0.13, 6.0], "160 to 180": [6.0, 0.03, 1.6, 0.15, 9.5], "180 to 200": [7.2, 0.033, 2.1, 0.18, 13.0], "200 to 220": [6.6, 0.024, 1.4, 0.14, 9.8], "220 to 240": [4.8, 0.015, 0.6, 0.09, 8.2], "240 to 260": [3.3, 0.009, 0.2, 0.06, 5.8], "260 to 280": [3.6, 0.012, 0.3, 0.07, 7.9], "280 to 300": [3.0, 0.01, 0.2, 0.06, 6.1], "300 to 320": [1.5, 0.005, 0.1, 0.05, 2.5], "320 to 340": [0.1, 0.0, 0.0, 0.03, 0.1]}}, "dielectric_response": {"method": "Perturbation theory in r²SCAN+rVV10 by our DFT code, on one shifted k-point, with the ions' part from the harmonic modes at Γ. One soft mode can dominate that part in a cell, so these are medians over cells 1, 2, 3 and 4.", "known_error": "These weren't checked against measurements, and defect levels in a quenched cell's gap can inflate them. In 99 chalcogenide cells the electronic constant was a median 6% above that of a method in VASP, and the static one 9%. In cells 2 and 3, the program warned that the k-points may be too few for this response.", "electronic_dielectric_constant": 8.8, "static_dielectric_constant": 17.3, "mean_born_charges_e": {"Ge": 2.48, "In": 2.99, "Se": -1.25, "Te": 0.82}}, "run_times": ["r²SCAN+rVV10 relaxation, perturbation theory with a field and Allen–Feldman sums in our DFT code, 4 runs (98 to 102 atoms): 645 to 2,765 s each on 16 vCPUs (AMD EPYC).", "r²SCAN+rVV10 relaxation, perturbation theory and Allen–Feldman sums in our DFT code, 2 runs (98 to 102 atoms): 955 to 1,223 s each on 16 vCPUs (AMD EPYC)."]}